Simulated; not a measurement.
{"formula": "GaSCl", "space_group": "Pmn2_1", "property": "relaxed structure and formation energy", "method": {"name": "r²SCAN+rVV10", "program": "dft", "known_error": "On layered crystals in our tests, it missed measured formation enthalpies by 0.08 eV per atom and volumes by 1.9% on average. Its competing phases and elements may have used any of our builds. Put on one zero, their energies agreed within 0.13 meV per atom in nine of ten, but about one magnetic run in fifty ended in another state."}, "notes": ["A learned potential took the relaxation's first steps, and DFT finished it. No distortion of lower symmetry was looked for, except any that an order of spins or orbitals brings, so the crystal may be unstable against one.", "The hull is built from a list of measured and predicted phases of these elements, in the same method. Most of those were relaxed by a learned potential and then loosely by DFT, which in a few left the potential's cell as it was.", "The gap in r²SCAN+rVV10 is typically 20 to 30% too narrow, by our tests."], "structure": {"cell": {"a": 3.646, "b": 7.365, "c": 5.232}, "sites": [["Ga", "2a", 0, 0.1279, 0], ["S", "2a", 0, 0.8612, 0.2306], ["Cl", "2a", 0, 0.3653, 0.2337]], "relaxed_in": "r²SCAN+rVV10", "before_relaxation": {"source": "a calculated one from the Alexandria database", "space_group": "Pmn2_1", "cell": {"a": 3.695, "b": 8.147, "c": 5.383}, "sites": [["Ga", "2a", 0, 0.1161, 0], ["S", "2a", 0, 0.8753, 0.234], ["Cl", "2a", 0, 0.3379, 0.2168]]}}, "values": {"formation_energy_eV_per_atom": -1.097, "energy_above_hull_meV_per_atom": 0, "cohesive_energy_eV_per_atom": 3.57, "band_gap_eV": 3.61, "gap_is_direct": true, "least_direct_gap_eV": 3.61, "density_g_per_cm3": 3.24, "volume_Å3_per_atom": 23.41, "magnetic_order": "none", "dimensions_of_bonding": 2, "is_polar": true, "nearest_neighbours_Å": {"Ga–Cl": 2.13, "Ga–S": 2.31}, "neighbours": {"Ga": "1 Cl at 2.13 Å and 3 S at 2.31 Å [GaClS₃ tetrahedron, angles 104 to 113°]", "S": "3 Ga at 2.31 Å", "Cl": "1 Ga at 2.13 Å"}, "shortest_distances_of_other_pairs_Å": {"Ga–Ga": 3.65}, "lowest_mixture_of_other_formulas": [{"formula": "Ga2S3", "space_group": "Cc", "share_of_atoms": 0.556, "formation_energy_eV_per_atom": -0.816, "structure_is_from": "the Materials Project"}, {"formula": "GaCl3", "space_group": "P2_1/c", "share_of_atoms": 0.444, "formation_energy_eV_per_atom": -1.366, "structure_is_by_analogy": true}], "energy_above_that_mixture_meV_per_atom": -37}, "notes_on_the_results": {"notes": ["Through its 3 S and 1 Cl, Ga shares corners with 6 Ga (Ga–S–Ga 104 to 107°).", "The strongest bonds, judged by their lengths, form layers, and the shortest contact between those is S–Cl at 3.65 Å.", "The formation energy is relative to α-Ga, orthorhombic S₈ and Cl₂ molecules.", "The GaCl₃ in the mixture lies 5 meV per atom below a measured form, which is in space group C2/m (COD 8103997).", "Another structure of this formula, one built by analogy with a form of GaSeCl, in space group Pnnm, lies 6 meV per atom above the crystal.", "No moments survive from a start with parallel spins.", "The band gap is direct, at Γ."]}, "run_times": {"relaxation_and_ground_state": ["The learned potential PET-MAD, first guess at the structure, which DFT may not use (6 atoms): 12 s on 4 vCPUs (AMD EPYC).", "r²SCAN+rVV10 single point (6 atoms, 60 k-points, spin-polarised): 8 s on 4 vCPUs (AMD EPYC).", "r²SCAN+rVV10 relaxation (6 atoms, 60 k-points, 8 steps): 12 s on 4 vCPUs (AMD EPYC).", "r²SCAN+rVV10 relaxation (6 atoms, 280 k-points, 2 steps): 4 s on 16 vCPUs (AMD EPYC).", "r²SCAN+rVV10 single point with band energies, 2 runs (6 atoms, 105 k-points): 7 s (bands at 16 k-points) and 8 s (bands at 104 k-points) on 4 vCPUs (AMD EPYC).", "Together these used 4.2 vCPU-minutes."]}}